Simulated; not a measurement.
{"formula": "Sc5Pt4Si6", "space_group": "Immm", "property": "plasma frequency and Fermi velocity", "method": {"name": "r²SCAN", "program": "The DFT code and BoltzTraP2 26.3.1", "known_error": "In our tests on 28 metals, its plasma frequencies missed the measured ones by 13% in the median and were mostly too high, most of all in the magnets Fe and FeSn, at 1.7 and 2.6 times the measured."}, "notes": ["BoltzTraP2 interpolated the bands from 967 irreducible k-points. The sums over the Fermi surface are at 300 K, without spin–orbit coupling. The plasma frequency is Drude's, unscreened. All electrons are taken to have one mean free path λ, which isn't calculated. Correlations that make electrons heavier are left out."], "structure": {"cell": {"a": 4.001, "b": 9.363, "c": 13.259}, "sites": [["Sc", "2a", 0, 0, 0], ["Sc", "4h", 0, 0.1723, 0.5], ["Sc", "4i", 0, 0, 0.2748], ["Pt", "8l", 0, 0.2658, 0.1656], ["Si", "4j", 0.5, 0, 0.4118], ["Si", "8l", 0, 0.3748, 0.3506]], "relaxed_in": "r²SCAN", "starting_structure": "a calculated one, made by putting other elements into a structure from the Materials Project or the Crystallography Open Database and relaxing it with the learned potential PET-OMat"}, "values": {"plasma_frequency_eV": 2.24, "rms_fermi_velocity_1e5_m_per_s": 3.45, "resistivity_times_mean_free_path_1e-16_ohm_m2": 37.8, "lowest_plasma_frequency_eV": 1.43, "highest_plasma_frequency_eV": 2.99, "resistivity_times_mean_free_path_along_best_axis_1e-16_ohm_m2": 23.9, "resistivity_times_mean_free_path_along_worst_axis_1e-16_ohm_m2": 76.6}, "ground_state": {"method": "r²SCAN", "program": "dft", "energy_above_hull_meV_per_atom": 0, "magnetic_order": "none"}, "notes_on_the_results": {"notes": ["The plasma frequency is 2.99 eV along a, 2.03 along b and 1.43 along c, with a root mean square of 2.24. On their own k-mesh, these sums have 0.27 states per eV and atom at the Fermi level.", "The resistivity times λ is 23.9 × 10⁻¹⁶ Ω m² along a, 40.8 along b and 76.6 along c, with a harmonic mean of 37.8."]}, "run_times": {"this_property": ["r²SCAN single point with band energies, 7 runs (15 atoms, 216 k-points): from 11 s (bands at 372 k-points) to 38 s (bands at 967 k-points) on 16 vCPUs (AMD EPYC), summing to 2.8 min.", "BoltzTraP2, band interpolation and Boltzmann transport, 4 runs (15 atoms, 6 bands): from 3 s (144 irreducible k-points) to 5 s (967 irreducible k-points) on 4 vCPUs (AMD EPYC), summing to 16 s.", "Together these used 45 vCPU-minutes."]}}